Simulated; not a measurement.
{"property": "core-level binding energies and their shifts (XPS)", "surface": "hydroxylated wurtzite ZnO(0001), with 5.6 bridging OH per nm²", "species": "HF (hydrogen fluoride), after a reaction on the surface. It is split into F (bonded to the surface's Zn) and H (bonded to the surface's O). Within the adsorbate 1 F–H bond opened. Within the slab 4 Zn–O bonds opened.", "structure_from": "r²SCAN+rVV10 in our DFT code relaxed it, after a search with a learned potential. That search was for the whole adsorbate and met this product on the way, so other products may lie lower, and the barrier to it wasn't calculated. In that functional it lies at -1.71 eV from the clean slab and the free adsorbate.", "series": ["Core levels of the products of the adsorption of the hydrides of C, N, O and F on hydroxylated wurtzite ZnO(0001), with 5.6 bridging OH per nm², changing the element", "Core levels of the products of the adsorption of the hydrogen halides on hydroxylated wurtzite ZnO(0001), with 5.6 bridging OH per nm², changing the halogen", "Core levels of the products of the adsorption of fluorinating gases on hydroxylated wurtzite ZnO(0001), with 5.6 bridging OH per nm², changing the gas", "Core levels of the products of the adsorption of HF on hydroxylated (0001) faces of semiconductors, changing the compound", "Core levels of the products of the adsorption of HF on hydroxylated crystalline oxides, changing the oxide"], "slab": "The slab was cut from the bulk crystal, with 4 bilayers, of which the lowest 2 are held. It has one OH for every two top Zn, at places that were sought with the learned potential PET-MAD and ranked in r²SCAN+rVV10. Its back has H on half of the O, which fills its bands. Here its cell has 13 H, 54 O, 48 Zn and F in all, on 1.08 nm², which makes 0.92 of the added species per nm². The slab is undoped, so the field of the crystal's spontaneous polarisation isn't screened by carriers.", "definition": "A binding energy is the energy that takes one electron out of that atom's core shell, with the other electrons relaxed and the nuclei held, as in the main line of an X-ray photoelectron spectrum (XPS). It counts from the clean face's vacuum level, with the substrate's own lines held where they are on the clean face, as spectra are aligned in practice. A measured spectrum counts from the sample's Fermi level, and so lies several eV lower, so it's the distances between the lines here, the substrate's included, that compare with one. A shift is this line less the other, so that a positive one is a higher binding energy. Its initial-state part is the change in the depth of the shell's Kohn–Sham level without a hole, and its final-state part is the rest, which is negative where the hole is better screened. Satellites, multiplets and vibrations are left out.", "method": "Plane-wave PAW DFT in VASP 6.6.1, in r²SCAN, HSE06 and PBEsol, all on that one structure, with a cutoff of 450 eV, real-space projectors, Gaussian smearing of 0.05 eV, the Γ point, and the Coulomb kernel cut off across the vacuum. The PAW files are H, O, Zn and F. Each energy is the difference of two self-consistent total energies, with and without the hole (ΔSCF). The hole is spherical and has no spin, and the rest of the core is frozen. The runs have no spin. The electron leaves the slab. Our own classical correction turns the thin slab, with a hole in every cell, into a thick solid with one hole. It treats the hole as a charge in a layered dielectric (after Komsa and Pasquarello, Phys. Rev. Lett. 110, 095505, 2013), whose permittivity is the slab's own answer to a field in r²SCAN. With a hole the bands' fillings are held, with few or no empty bands, so VASP's warnings of too few bands and of their order are expected. The energy is minimised until a step gains under 3 meV, or for at most 16 steps (twice, if those still gain over 30), in PBEsol from the ground state's orbitals, and then in each other functional from the last one's. That aims at the state which grows out of the ground state, though where the hole pulls an empty level down, electrons can drift into it. Charges are Bader's, from critic2, and count the hole's own. They're only a rough guide to a shift, since a hole makes its atom's basin swell, and the border between two atoms of one element moves easily. So a species' gain of Bader electrons overstates what the hole draws from the slab, most of all where its atom is bonded to the surface. A bond here is a distance within about 0.4 Å of the sum of two covalent radii.", "scale": "The calculation gives only differences, so each functional is made to match one measured line of each element, which no shift depends on: F 1s at 694.31 eV in HF gas (as given by Beach, 1985); Zn 2p3/2 at 1021.8 eV from the Fermi level in zinc (as given by the X-Ray Data Booklet), with HSE06 made to match r²SCAN on ZnMe2 gas instead; O 1s at 539.9 eV in H2O gas (as given by Ozaki et al., 2016). ", "known_errors": "Our lab check was on OH, water and small molecules on oxides, half of them on TiO₂. r²SCAN missed 14 measured shifts between two lines of one element in one sample by 0.30 eV on average, or 11% of their mean size (HSE06 by 0.31 eV and PBEsol by 0.29 eV), and by 1.1 at most, and had the right sign in 14 of the 14 of 0.2 eV or more. It missed 4 distances between lines of unlike elements by 0.34 eV on average, or 0.16% (HSE06 by 0.26 eV and PBEsol by 0.53 eV), and by 0.5 at most. That met our own marks. It had no case like this one, with such a species on this sort of substrate, so these values' errors may be larger. The scale of Zn is set in a metallic crystal, and carries over to other materials less well. On such scales r²SCAN's binding energies of gases were off from measurements by -0.1 to +0.1 eV for Sn, -1.2 to -0.3 eV for Ti, -1.1 to -0.3 eV for Cr, +0.3 to +0.4 eV for Fe and +0.2 to +0.9 eV for Co (at most 0.3%), and no other element was tested. A distance between such a line and another element's has that error too, and shifts between like compounds should be surer. On the molecules by which we chose the PAW files, r²SCAN's shifts differed on average from those of all-electron PySCF, whose whole core relaxes, by 0.03 eV for F (3%; 8 molecules; 0.01 eV in the final-state part alone), 0.14 eV for Zn (6%; 3 molecules; 0.29 eV in the final-state part alone) and 0.03 eV for O (2%; 8 molecules; 0.05 eV in the final-state part alone). In tests on a few insulators and semiconductors, a line moved by 0.03 eV on average and 0.16 at most with the holes twice as far apart, at the same coverage (21 holes, in PBEsol); by 0.03 eV on average and 0.10 at most with a thicker slab (9 holes, in PBEsol); by 0.01 eV on average and 0.08 at most with a finer k-mesh (15 holes, in PBEsol); by 0.03 eV on average and 0.13 at most with a cutoff of 600 eV and exact projectors (9 holes, in r²SCAN). Between our thin slabs of one compound, the distance of the substrate's own lines from each other varies by up to about 0.4 eV (0.7 in SrTiO₃). No shift of a surface species from a free molecule was checked against measurements, and such a one also has the error of the face's vacuum level. The lines are for this coverage, and include the field of the species in the other cells. In three PBEsol tests outside metals, a quarter of the coverage moved a line by 0.14 to 0.37 eV, or 14 to 27% of the species' change to the vacuum level. A line also depends on its structure: bonds 0.02 Å shorter moved one molecule's Hf 4f by 0.22 eV.", "substrate": {"about": "Its own lines are of a hole on one atom near the clean slab's middle, which is only 5 Å under its outermost atoms, moved by their initial-state shifts to the mean of that element's atoms there.", "doubt": "This polar slab has a field of its own, which tilted the inner levels by about 0.14 eV a bilayer in a PBEsol test of one ending. That lowers the top's lines against the substrate's own by roughly 0.2 eV, which isn't taken out, and can be most of a shift.", "binding_energy_eV": {"Zn 2p3/2": {"r²SCAN": 1024.07, "HSE06": 1024.06, "PBEsol": 1024.09}, "O 1s": {"r²SCAN": 533.28, "HSE06": 533.11, "PBEsol": 533.52}}, "standard_deviation_of_those_atoms'_levels_in_r²SCAN_eV": {"Zn": 0.13, "O": 0.07}, "electronic_permittivity_in_the_slab's_middle_in_r²SCAN": 4.6, "change_of_the_vacuum_level_from_the_clean_face's_in_r²SCAN_eV": 1.24}, "lines": [{"line": "F 1s", "atom": "F1", "which_is": "F, bonded to Zn of the surface", "atoms_like_it_with_itself": 1, "bond_lengths_ang": {"surface Zn": [1.93]}, "hydrogen_bonds": ["accepted from O, 1.57 Å from the H", "accepted from O, 1.88 Å from the H"], "height_over_the_clean_face's_outermost_heavy_atom_ang": 0.6, "binding_energy_eV": {"r²SCAN": 686.86, "HSE06": 686.73, "PBEsol": 686.95}, "shifts": [{"from": "free HF's F bonded to H", "eV": {"r²SCAN": -7.45, "HSE06": -7.58, "PBEsol": -7.36}, "initial-state_part_in_r²SCAN_eV": -3.76, "final-state_part_in_r²SCAN_eV": -3.69}], "in_r²SCAN": {"bader_charge_without_and_with_the_hole_e": [-0.79, -0.02], "species'_gain_of_bader_electrons_with_the_hole": 0.23, "correction_for_the_hole's_images_already_included_eV": 3.01}}, {"line": "Zn 2p3/2", "atom": "Zn2", "which_is": "surface Zn bonded to 3 O, and to F of the species", "atoms_like_it_with_itself": 1, "bond_lengths_ang": {"O": [1.98, 1.98, 2.01], "species F": [1.93]}, "height_over_the_clean_face's_outermost_heavy_atom_ang": -1.2, "binding_energy_eV": {"r²SCAN": 1024.27, "HSE06": 1024.33, "PBEsol": 1024.23}, "shifts": [{"from": "the substrate's own line", "eV": {"r²SCAN": 0.2, "HSE06": 0.27, "PBEsol": 0.15}, "initial-state_part_in_r²SCAN_eV": -0.15, "final-state_part_in_r²SCAN_eV": 0.35}], "in_r²SCAN": {"bader_charge_without_and_with_the_hole_e": [1.31, 1.9], "correction_for_the_hole's_images_already_included_eV": 2.77}}, {"line": "O 1s", "atom": "O3", "which_is": "surface O bonded to 2 H and Zn", "atoms_like_it_with_itself": 1, "bond_lengths_ang": {"H": [0.99, 1.0], "Zn": [2.04]}, "hydrogen_bonds": ["donated to O, 1.73 Å from the H", "donated to F, 1.57 Å from the H"], "height_over_the_clean_face's_outermost_heavy_atom_ang": 0.6, "binding_energy_eV": {"r²SCAN": 535.84, "HSE06": 535.83, "PBEsol": 535.78}, "shifts": [{"from": "the substrate's own line", "eV": {"r²SCAN": 2.56, "HSE06": 2.71, "PBEsol": 2.25}, "initial-state_part_in_r²SCAN_eV": 0.74, "final-state_part_in_r²SCAN_eV": 1.82}], "in_r²SCAN": {"bader_charge_without_and_with_the_hole_e": [-1.35, -0.88], "correction_for_the_hole's_images_already_included_eV": 3.01}}, {"line": "O 1s", "atom": "O4", "which_is": "surface O bonded to H and 2 Zn", "atoms_like_it_with_itself": 1, "bond_lengths_ang": {"H": [0.97], "Zn": [1.98, 2.06]}, "hydrogen_bonds": ["donated to F, 1.88 Å from the H"], "height_over_the_clean_face's_outermost_heavy_atom_ang": 0.2, "binding_energy_eV": {"r²SCAN": 533.6, "HSE06": 533.49, "PBEsol": 533.71}, "shifts": [{"from": "the substrate's own line", "eV": {"r²SCAN": 0.32, "HSE06": 0.38, "PBEsol": 0.19}, "initial-state_part_in_r²SCAN_eV": -0.66, "final-state_part_in_r²SCAN_eV": 0.98}], "in_r²SCAN": {"bader_charge_without_and_with_the_hole_e": [-1.31, -0.81], "correction_for_the_hole's_images_already_included_eV": 2.93}}, {"line": "O 1s", "atom": "O5", "which_is": "surface O bonded to H and 2 Zn", "atoms_like_it_with_itself": 1, "bond_lengths_ang": {"H": [0.96], "Zn": [2.08, 2.1]}, "hydrogen_bonds": ["accepted from O, 1.73 Å from the H"], "height_over_the_clean_face's_outermost_heavy_atom_ang": 0.1, "binding_energy_eV": {"r²SCAN": 534.72, "HSE06": 534.66, "PBEsol": 534.8}, "shifts": [{"from": "the substrate's own line", "eV": {"r²SCAN": 1.45, "HSE06": 1.55, "PBEsol": 1.27}, "initial-state_part_in_r²SCAN_eV": 0.36, "final-state_part_in_r²SCAN_eV": 1.09}], "in_r²SCAN": {"bader_charge_without_and_with_the_hole_e": [-1.3, -0.81], "correction_for_the_hole's_images_already_included_eV": 2.93}}, {"line": "Zn 2p3/2", "atom": "Zn6", "which_is": "surface Zn bonded to 4 O", "atoms_like_it_with_itself": 2, "bond_lengths_ang": {"O": [1.96, 1.98, 1.99, 2.1]}, "height_over_the_clean_face's_outermost_heavy_atom_ang": -1.3, "binding_energy_eV": {"r²SCAN": 1024.72, "HSE06": 1024.8, "PBEsol": 1024.66}, "shifts": [{"from": "the substrate's own line", "eV": {"r²SCAN": 0.65, "HSE06": 0.74, "PBEsol": 0.57}, "initial-state_part_in_r²SCAN_eV": 0.4, "final-state_part_in_r²SCAN_eV": 0.25}], "in_r²SCAN": {"bader_charge_without_and_with_the_hole_e": [1.3, 1.86], "range_of_the_like_atoms'_initial-state_shifts_from_this_one_eV": [0.0, 0.07], "correction_for_the_hole's_images_already_included_eV": 2.76}}], "agreement_of_the_functionals": {"shifts_whose_sign_they_agree_on": 6, "shifts_whose_sign_they_disagree_on": 0, "their_mean_span": "0.24 eV, or 11% of the shifts' mean size"}, "clean_face's_top_atoms'_binding_energies_in_r²SCAN_eV": ["O bonded to H and 3 Zn, 0.0 Å deep: 534.63", "Zn bonded to 5 O, 1.1 Å deep: 1024.53", "Zn bonded to 4 O, 1.4 Å deep: 1024.38", "O bonded to 4 Zn, 1.7 Å deep: 533.29", "O bonded to 4 Zn, 2.1 Å deep: 533.06"], "structure": {"about": "In Å, with z along the outward normal. The atoms with lines are numbered, and the rest of the species and the slab's nearest atoms follow.", "cell_ang": [[11.174, 0.0, 0.0], [-5.587, 9.677, 0.0], [0.0, 0.0, 22.0]], "atoms": ["F1 0.00 0.00 0.00", "Zn2 0.25 0.35 -1.88", "O3 -2.15 -1.39 -0.05", "O4 -1.17 2.47 -0.45", "O5 -1.17 -3.84 -0.49", "Zn6 0.09 -2.99 -1.94", "H -0.88 -4.44 0.21", "H -0.80 1.70 0.01", "H -1.81 -2.32 0.01", "H -1.33 -0.82 0.09", "O -1.68 -2.76 -2.75", "O 1.15 -4.60 -2.37", "O 1.18 2.02 -2.37", "O -1.59 0.34 -2.60", "Zn -2.43 2.00 -1.91", "O 1.16 -1.37 -2.39", "Zn -2.62 -1.20 -2.03", "Zn -0.01 3.62 -1.70", "Zn -2.50 -4.38 -1.99", "O -1.70 3.61 -2.78", "H -1.08 5.11 0.27", "O -0.98 5.33 -0.66", "O -1.65 -5.99 -2.68", "Zn 1.17 -4.53 -4.42", "Zn 1.16 1.98 -4.38", "Zn 0.16 -6.27 -1.96", "Zn 1.16 -1.29 -4.42", "O 0.25 -2.91 -5.10", "O 0.27 0.34 -5.09", "Zn -1.67 -2.85 -4.67"]}, "run_times": ["the ground state of a slab in VASP, in PBEsol and then r²SCAN and then HSE06, with its answer to a field (116 atoms): 2,399 s on 16 vCPUs (AMD EPYC).", "a core hole of a slab in VASP, in PBEsol and then r²SCAN and then HSE06, 6 runs (116 atoms): 1,087 to 1,705 s each on 16 vCPUs (AMD EPYC, Intel Xeon)."]}